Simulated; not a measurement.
{"formula": "FeIr2", "space_group": "P-3m1", "property": "magnetocrystalline anisotropy and orbital moments", "method": {"name": "r²SCAN with spin–orbit coupling, in the projected form, by second variation, summed by tetrahedra", "program": "dft", "known_error": "On 20 ferromagnetic metals in our tests, given their measured structures and orders, it had the measured easy direction for 16 and the anisotropy constant within a factor of two for 10, but another order can reverse its sign. r²SCAN has no unique form for spins that can tilt. On 60 random magnets with small cells, in the DFT code but with smearing, older PAW data and coarser k-meshes, the spin–orbit part in its multicollinear form, which we trust less, differed from the projected form's by a median of 21%, and had the other sign for 6. In the projected form, second variation came within 10% of self-consistent runs for 56 of the 58 of those that had both."}, "notes": ["These values belong to the calculated collinear order, which may well not be the real one, and another order would have others.", "With so heavy an element, second variation can be a third off a self-consistent result.", "The anisotropy is for 0 K, and includes the dipolar energy. We haven't tested the orbital moments against measurements.", "The remaining notes are on the crystal's structure and ground state.", "r²SCAN puts the magnetic metals Cr, Fe and Co too low in energy beside many of their compounds, so one that has been made can seem unstable, most of all where that element is among its competing phases.", "r²SCAN can give a metal moments that are too large, or that the real one lacks, and can choose the wrong order."], "caution": "The crystal's structure or ground state is in some doubt; see the notes after the results.", "structure": {"cell": {"a": 2.701, "c": 6.473}, "sites": [["Fe", "1a", 0, 0, 0], ["Ir", "2d", "1/3", "2/3", 0.322]], "relaxed_in": "r²SCAN", "starting_structure": "a calculated one from the Alexandria database"}, "values": {"anisotropy_constant_MJ_per_m3": 11.6, "anisotropy_energy_meV_per_magnetic_atom": 3.0, "easy_axis": "c", "direction_is_clear_of_the_k_point_error": true, "orbital_moments_μB": {"spins along c": {"Fe": 0.086, "Ir": 0.008}, "spins along a": {"Fe": 0.097, "Ir": 0.006}}}, "ground_state": {"method": "r²SCAN", "program": "dft", "energy_above_hull_meV_per_atom": 95, "magnetic_order": "antiferromagnetic", "kind_of_order_is_decided_in_this_method": false}, "notes_on_the_results": {"notes": ["In the calculated order, spins are parallel out to 5.40 Å, and opposed in all of the Fe–Fe pairs at 6.47 Å and in all at 7.01 Å. The real crystal's pattern can be another.", "Spin–orbit coupling is added to the collinear state by second variation. In r²SCAN the spin moments within atomic spheres are Fe ±3.06, Ir ±0.23 μB.", "The easy axis is c. Spins at right angles to it, along a, cost 2.95 meV per magnetic atom more, so K = 11.57 MJ/m³, to within about 0.29 from the k-points and how they are summed.", "In meV per magnetic atom, the energy along a less that along c is made of +3.18 from spin–orbit coupling in second variation with smearing, −0.02 from removing the smearing and −0.21 from the dipolar fields between the atoms (without a sample's shape). Half the change in each element's spin–orbit energy is Fe −0.75, Ir +3.79. That splits what two elements cause together equally between them, and would add up to the first part if second order were exact.", "Orbital moments are means over a site's atoms, projected on orthogonalised (Löwdin) atomic orbitals, in second variation, and positive where parallel to the atom's spin.", "The dipolar part is summed over the spin density of the run without spin–orbit coupling. It leaves out each atom's field on itself, taking an atom to be all the points that lie nearest to it.", "In its projected form, r²SCAN sees the spin density only along the direction that is being tested, so a tilt of the spins away from that direction has no exchange field.", "The finest k-mesh has 15,552 points. The directions' energies are summed on it by tetrahedra, which have no smearing but converge more slowly with the k-mesh. The density, the spin and orbital moments and the elements' shares have a Gaussian smearing of 0.1 eV. The PAW data and the cutoff, of 627 eV, are the defaults of the DFT code.", "The remaining notes are on the crystal's structure and ground state.", "Another structure of this formula, one from Alexandria in space group C2/m, lies 45 meV per atom below the crystal.", "The magnetic order is undecided, since the lowest states are too close to rank with confidence."]}, "run_times": {"this_property": ["r²SCAN single point (6 atoms, 576 k-points, spin-polarised): 23 s on 4 vCPUs (Intel Xeon).", "NumPy and SciPy, dipolar sum over the spin density: 5 s on 4 vCPUs (Intel Xeon).", "r²SCAN single point with force-theorem magnetic anisotropy, continued from the converged state, 2 runs (6 atoms, 576 k-points, spin-polarised): 5.5 min (4,608-point k-mesh for the non-self-consistent bands) and 12 min (15,552-point k-mesh for the non-self-consistent bands) on 4 vCPUs (Intel Xeon).", "Together these used 73 vCPU-minutes."]}}